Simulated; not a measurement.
{"formula": "AgScCr2O8·2H2O", "space_group": "P-1", "property": "Seebeck coefficient against doping and temperature", "of": {"carriers": "electrons"}, "method": {"name": "Boltzmann equation at a constant relaxation time, on r²SCAN's bands with spin–orbit coupling", "program": "The DFT code and BoltzTraP2 26.3.1", "known_error": "In our only tests with gaps over 1 eV in r²SCAN, on three oxides and TiCoSb, whose gaps reach 2.2 eV, it fell short of all 14 measured coefficients, typically by a third."}, "notes": ["BoltzTraP2 interpolated the bands from 194 k-points that symmetry leaves distinct, and misses further points near the edges by about 2 meV.", "Each mass is that of one parabolic band with as many electrons and the same conductivity or Seebeck coefficient.", "The values without an axis are for grains of all orientations side by side. In so low a symmetry the axes are the conductivity's principal ones, which are found anew at each doping and temperature.", "While one sign of carrier conducts, the coefficient depends on how the relaxation time changes with energy, and not on its length. The second set of values has scattering in proportion to the density of states, which in doped crystals missed measurements by more, nearly always falling short, and sometimes had the wrong sign.", "Doping only moves the Fermi level in the static crystal's bands, which is crude at 10²¹ per cm³. Phonon drag and polarons are left out, and whether the crystal can be so doped or so heated isn't calculated.", "The remaining notes are on the crystal's structure and ground state.", "The gap in r²SCAN is typically 20 to 30% too narrow, by our tests."], "caution": "Some of these results are doubtful; see the notes after them.", "structure": {"cell": {"a": 5.585, "b": 6.04, "c": 7.32, "alpha": 110.95, "beta": 90.16, "gamma": 117.43}, "sites": [["Ag", "1a", 0, 0, 0], ["Sc", "1b", 0, 0, 0.5], ["Cr", "2i", 0.3647, 0.7627, 0.1825], ["O", "2i", 0.1744, 0.9201, 0.2474], ["O", "2i", 0.2196, 0.4201, 0.5613], ["O", "2i", 0.2153, 0.4786, 0.2118], ["O", "2i", 0.319, 0.0367, 0.6759], ["O", "2i", 0.3883, 0.7025, 0.9539], ["H", "2i", 0.2415, 0.493, 0.459], ["H", "2i", 0.2938, 0.5633, 0.697]], "relaxed_in": "r²SCAN", "starting_structure": "a measured one from the Crystallography Open Database"}, "values": {"net_doping_per_cm3": [1e+18, 1e+19, 1e+20, 1e+21], "seebeck_coefficient_microvolt_per_K": {"300 K": [-731, -532, -335, -147], "600 K": [-797, -599, -400, -204], "900 K": [-829, -633, -434, -236]}, "seebeck_coefficient_with_scattering_by_density_of_states_microvolt_per_K": {"300 K": [-679, -481, -285, -99], "600 K": [-758, -560, -362, -168], "900 K": [-800, -604, -406, -210]}, "seebeck_coefficient_by_axis_microvolt_per_K": {"best conducting": {"300 K": [-723, -525, -327, -136], "600 K": [-785, -587, -388, -191], "900 K": [-818, -621, -422, -224]}, "second": {"300 K": [-733, -535, -337, -151], "600 K": [-808, -609, -412, -221], "900 K": [-850, -654, -456, -259]}, "third": {"300 K": [-770, -572, -376, -195], "600 K": [-830, -632, -433, -228], "900 K": [-839, -646, -447, -246]}}, "conductivity_over_relaxation_time_1e18_per_ohm_m_s": {"300 K": [0.0064, 0.064, 0.64, 5.7], "600 K": [0.0043, 0.043, 0.42, 3.9], "900 K": [0.0031, 0.031, 0.31, 2.9]}, "conductivity_over_relaxation_time_by_axis_1e18_per_ohm_m_s": {"best conducting": {"300 K": [0.013, 0.13, 1.3, 11], "600 K": [0.0081, 0.081, 0.8, 7.1], "900 K": [0.0055, 0.055, 0.55, 5.0]}, "second": {"300 K": [0.0038, 0.038, 0.38, 3.4], "600 K": [0.0027, 0.027, 0.26, 2.5], "900 K": [0.0021, 0.021, 0.21, 2.0]}, "third": {"300 K": [0.0023, 0.023, 0.23, 2.4], "600 K": [0.0021, 0.021, 0.21, 2.0], "900 K": [0.0017, 0.017, 0.17, 1.6]}}, "undoped_seebeck_coefficient_microvolt_per_K": {"900 K": -760}, "undoped_seebeck_coefficient_with_scattering_by_density_of_states_microvolt_per_K": {"900 K": -636}, "undoped_seebeck_coefficient_by_axis_microvolt_per_K": {"best conducting": {"900 K": -906}, "second": {"900 K": -489}, "third": {"900 K": -687}}, "undoped_conductivity_over_relaxation_time_1e18_per_ohm_m_s": {"900 K": 0.00025}, "undoped_conductivity_over_relaxation_time_by_axis_1e18_per_ohm_m_s": {"best conducting": {"900 K": 0.0004}, "second": {"900 K": 0.00017}, "third": {"900 K": 0.00016}}, "undoped_carriers_of_each_sign_per_cm3": {"900 K": 6.8e+16}, "fermi_level_above_the_conduction_band_bottom_eV": {"300 K": [-0.16, -0.1, -0.04, 0.03], "600 K": [-0.38, -0.26, -0.14, -0.02], "900 K": [-0.62, -0.44, -0.26, -0.08]}, "conductivity_mass_in_electron_masses": {"300 K": [4.4, 4.4, 4.4, 5.0], "600 K": [6.6, 6.6, 6.6, 7.2], "900 K": [9.1, 9.1, 9.2, 9.8]}, "seebeck_mass_in_electron_masses": {"300 K": [6.3, 6.3, 6.2, 5.9], "600 K": [5.2, 5.2, 5.2, 5.0], "900 K": [4.6, 4.5, 4.5, 4.3]}, "highest_power_factor_over_relaxation_time_1e10_W_per_m_K2_s": {"300 K": 13, "600 K": 16, "900 K": 16}, "doping_at_that_power_factor_per_cm3": {"300 K": 7e+20, "600 K": 1e+21, "900 K": 1e+21}, "seebeck_coefficient_at_that_power_factor_microvolt_per_K": {"300 K": -171, "600 K": -204, "900 K": -236}, "gap_of_these_bands_eV": 1.67}, "ground_state": {"method": "r²SCAN", "program": "dft", "energy_above_hull_meV_per_atom": 0, "magnetic_order": "none"}, "notes_on_the_results": {"notes": ["The bands have a gap of 1.67 eV, against a gap of 1.70 eV without spin–orbit coupling.", "Within 0.3 eV of their bottom, the conduction bands have minima at the zone-boundary point k = (0, 0.5, 0) (one valley), at the zone-boundary point k = (0.5, −0.5, 0) (one valley, 0.07 eV higher), at the zone-boundary point k = (0, 0, 0.5) (one valley, 0.09 eV higher), at the zone-boundary point k = (0, 0.5, −0.5) (one valley, 0.19 eV higher) and further off at other points. Here k is in the reciprocal axes of the conventional cell. Valleys with a barrier of under 15 meV between them count as one.", "The undoped values hang on the gap, and the coefficient above all on the assumption that electrons and holes have the same relaxation time. At 900 K they hold only for a perfect crystal, since a real one's defects can outnumber so few carriers. At 900 K the coefficient can be tens of μV/K off, since the sums count no state over 18 kT from the Fermi level. At 300 and 600 K the gap is too wide for the sums to give them.", "The highest power factor is sought among the dopings of 10¹⁷ to 10²¹ per cm³ that give the coefficient the carriers' own sign, and leave the Fermi level within 0.5 eV of the gap. At 600 and 900 K it is still rising at one of those limits."]}, "run_times": {"this_property": ["r²SCAN+SOC single point with band energies, 2 runs (18 atoms, 48 k-points): 21 s (bands at 106 k-points) and 26 s (bands at 128 k-points) on 16 vCPUs (AMD EPYC).", "BoltzTraP2, band interpolation and Boltzmann transport (18 atoms, 7 bands, 194 irreducible k-points): 5 s on 4 vCPUs (AMD EPYC).", "BoltzTraP2, band interpolation and search for valleys (18 atoms, 7 bands, 194 irreducible k-points): 4 s on 4 vCPUs (AMD EPYC).", "Together these used 13 vCPU-minutes."]}}